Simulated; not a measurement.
{"formula": "YV0.125Al0.875O3", "space_group": "Pnma", "property": "random alloy", "of": {"alloy": "YV1-xAlxO3", "x": 0.875}, "method": {"name": "r²SCAN+U (U = 1 eV on V) on a special quasirandom cell of 80 atoms, at 0 K and without the entropy of mixing; the gap is HSE06's without spin–orbit coupling, from that cell's highest filled level to its lowest empty one", "program": "The DFT code, and icet 4.0 for the arrangement", "known_error": "In our tests on seven magnetic oxides of Ti or V, HSE06's gap was 0.9 to 2.2 eV wider than the measured one."}, "notes": ["The gap is that of one small arrangement, whose outermost levels may lie on a few atoms, so it can differ in a larger cell.", "In our tests two codes' mixing energies differed by up to 1.3 meV per atom, which here would be 0.06 eV in the interaction parameter.", "r²SCAN+U can choose the wrong magnetic order for an end member, or give one to a crystal that really has none.", "The cell holds only 2 V atoms, so it is a rough stand-in for a random alloy.", "The distances are means over each shared site's 6 nearest atoms.", "The formation energy is relative to hcp Y (ferromagnetic in r²SCAN, unlike the real metal; the moments lower that metal by about 40 meV per Y atom), fcc Al, V's fitted energy and O₂'s fitted energy."], "values": {"band_gap_eV": 3.09, "mixing_energy_meV_per_atom": 5.7, "interaction_parameter_eV_per_shared_site": 0.262, "formation_energy_eV_per_atom": -3.666, "net_spin_moment_μB_per_atom": 0.05, "mean_sizes_of_spin_moments_in_atomic_spheres_μB": {"V": 1.48}, "density_g_per_cm3": 5.37, "volume_Å3_per_atom": 10.33, "volume_above_vegards_law_percent": 0.2, "mean_nearest_neighbour_distances_Å": {"V–O": 1.99, "Al–O": 1.91}}, "structure": {"cell": {"a": 5.378, "b": 7.395, "c": 5.195}, "sites": [["Y", "4c", 0.0564, 0.25, 0.4869], [{"V": 0.125, "Al": 0.875}, "4a", 0, 0, 0], ["O", "4c", 0.4757, 0.25, 0.5878], ["O", "8d", 0.2034, 0.5461, 0.7044]], "relaxed_in": "r²SCAN+U", "starting_structure": "one between the relaxed YVO3 and YAlO3, both begun in the structure of YVO3, which is a measured one from the Crystallography Open Database"}, "ground_state": {"method": "r²SCAN+U", "program": "dft", "energy_above_hull_meV_per_atom": 6}, "notes_on_the_results": {"notes": ["The cell's spins were started in the ferromagnetic order that was found for YVO3, with its ions' orbitals filled as in the end members. No other start was tried, so a lower state may exist, and a real alloy's spins may be disordered. The mixing energy is taken from each end member's own lowest state, which for YAlO3 has no moments.", "The structure is the supercell's average, in YVO3's symmetry, and the atoms lie up to 0.10 Å from its sites. A learned potential took the relaxation's first steps, and DFT finished it."]}, "run_times": {"this_property": ["r²SCAN+U single point, 12 runs (20 atoms): from 7 s (90 k-points, light settings) to 74 s (192 k-points, spin-polarised) on 4 vCPUs, summing to 6.8 min.", "r²SCAN+U single point, 21 runs (spin-polarised): from 14 s (20 atoms, 90 k-points, light settings) to 2.0 min (40 atoms, 48 k-points, light settings) on 16 vCPUs, summing to 20 min.", "r²SCAN+U search for the lowest filling of the orbitals, 2 runs (20 atoms, 18 k-points, spin-polarised, light settings): 43 s to 5.8 min each on 4 vCPUs (Intel Xeon).", "r²SCAN+U relaxation, 2 runs (20 atoms, spin-polarised): 73 s (90 k-points, 4 steps) and 84 s (36 k-points, 8 steps) on 4 vCPUs.", "r²SCAN+U relaxation (40 atoms, 24 k-points, spin-polarised, 5 steps): 6 s on one H100 GPU.", "r²SCAN+U single point with band energies (20 atoms, 200 k-points, bands at 118 k-points, spin-polarised): 41 s on 16 vCPUs (AMD EPYC).", "r²SCAN+U single point with band energies (20 atoms, 200 k-points, bands at 24 k-points, spin-polarised): 64 s on 4 vCPUs (Intel Xeon Platinum 8375C).", "The learned potential PET-MAD, first guess at the structure, which DFT may not use (20 atoms): 12 s on 4 vCPUs (AMD EPYC).", "r²SCAN single point, 3 runs (20 atoms): from 13 s (200 k-points) to 26 s (54 k-points, spin-polarised) on 4 vCPUs (Intel Xeon), summing to 54 s.", "r²SCAN relaxation (20 atoms, 54 k-points, 5 steps): 6 s on 16 vCPUs (Intel Xeon).", "r²SCAN relaxation (20 atoms, 36 k-points, 6 steps): 27 s on 4 vCPUs (Intel Xeon).", "r²SCAN single point with band energies, 2 runs (20 atoms, 200 k-points): 8 s (bands at 12 k-points) and 14 s (bands at 80 k-points) on 16 vCPUs (Intel Xeon).", "The learned potential PET-OMat, relaxations of the shaken end members, with the choice of their supercell (80 atoms): 57 s on 4 vCPUs (AMD EPYC).", "icet and the learned potential PET-OMat, search for a special quasirandom structure, and its relaxation to start DFT from (80 atoms): 24 s on 4 vCPUs (Intel Xeon).", "r²SCAN+U relaxation, unconverged, 2 runs (80 atoms, 3×3×3 k-mesh, spin-polarised, 6 steps): 18 to 26 min each on 16 vCPUs (Intel Xeon).", "r²SCAN+U relaxation (80 atoms, 3×3×3 k-mesh, spin-polarised, 5 steps): 6.8 min on 16 vCPUs (Intel Xeon).", "r²SCAN+U single point (80 atoms, 48 k-points, spin-polarised): 5.7 min on 16 vCPUs (Intel Xeon).", "r²SCAN+U single point with band energies, 2 runs (80 atoms, 48 k-points, spin-polarised): 8.9 min (bands at 38 k-points) and 10 min (bands at 15 k-points) on 16 vCPUs (Intel Xeon).", "HSE06 single point with band energies (80 atoms, 8 k-points, bands at 1 k-point, spin-polarised): 5.1 min on 32 vCPUs (Intel Xeon).", "Together these used 29 vCPU-hours and 6 s of an H100.", "Its runs, timed or not, include those on its pure end members."]}}